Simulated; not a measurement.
{"formula": "BaGeTeO6", "space_group": "P-6c2", "property": "phonon spectrum", "method": {"name": "harmonic phonons by finite displacements in r²SCAN", "program": "The DFT code for the forces and phonopy 4.13 for the interpolation, with our own scripts for the force constants and sums", "known_error": "In our tests of r²SCAN on insulators without moments, the highest optical frequency at Γ, without any longitudinal shift, was typically 1.3% from the measured one (91 crystals) and the entropy at 298 K 1.2% (62), with nine in ten within about 6 and 4%, but one soft polar mode was 30% too low."}, "notes": ["The force constants are from frozen waves at 4 distinct wavevectors, on a superlattice that is at least 10 Å across.", "The LO–TO splitting is from Born charges and ε∞ found by perturbation theory with r²SCAN.", "The sums over the modes are given whether or not the crystal survives to each temperature, and leave out anharmonicity and thermal expansion.", "An instability between the calculated wavevectors could be missed, as could a weak one to a uniform strain.", "The Debye temperature is that of a Debye spectrum with the same mean frequency, and can lie far from the usual one, which rests on the sound waves.", "The dispersion's lines are in the reciprocal axes of the conventional cell, and run from Γ up to the wave that doubles the primitive cell. A point with * is interpolated, which is least sure for the lowest branches, and can make a real mode imaginary. At ζ = 0 the longitudinal modes have their shift for that direction.", "The values leave out spin–orbit coupling.", "The remaining notes are on the crystal's structure and ground state.", "The gap in r²SCAN is typically 20 to 30% too narrow, by our tests."], "values": {"has_imaginary_modes": false, "highest_frequency_cm-1": 734, "optical_frequencies_at_gamma_cm-1": [55, 55, 85, 85, 101, 104, 104, 127, 157, 180, 181, 216, 216, 220, 220, 285, 288, 294, 302, 316, 316, 321, 321, 347, 347, 349, 349, 445, 445, 449, 449, 520, 520, 524, 524, 569, 589, 589, 590, 590, 602, 656, 657, 659, 703, 703, 703, 703, 712, 712, 734], "frequencies_at_zone_boundary_cm-1": {"A": [34, 34, 34, 34, 66, 66, 97, 97, 97, 97, 166, 166, 180, 180, 218, 218, 218, 218, 287, 287, 299, 299, 318, 318, 318, 318, 348, 348, 348, 348, 447, 447, 447, 447, 522, 522, 522, 522, 589, 589, 589, 589, 601, 601, 656, 656, 703, 703, 703, 703, 712, 712, 734, 734], "M": [59, 67, 71, 79, 90, 95, 105, 107, 128, 139, 139, 151, 213, 219, 224, 232, 233, 238, 259, 265, 271, 271, 277, 283, 294, 298, 370, 377, 381, 385, 458, 469, 493, 498, 517, 519, 536, 553, 588, 607, 611, 613, 614, 627, 644, 656, 666, 669, 702, 703, 714, 714, 715, 720], "L": [68, 68, 78, 78, 82, 82, 108, 108, 134, 134, 145, 145, 216, 216, 229, 229, 235, 235, 262, 262, 271, 271, 281, 281, 296, 296, 374, 374, 383, 383, 464, 464, 496, 496, 517, 517, 544, 544, 600, 600, 611, 611, 620, 620, 649, 649, 668, 668, 704, 704, 714, 714, 716, 716]}, "dispersion_cm-1": {"(ζ, 0, 0)": {"ζ = 0": [0, 0, 0, 55, 55, 85, 85, 101, 104, 116, 127, 157, 180, 181, 216, 216, 220, 220, 285, 288, 294, 302, 316, 316, 321, 347, 347, 347, 349, 368, 445, 445, 449, 461, 520, 520, 524, 569, 589, 589, 589, 590, 602, 656, 657, 657, 659, 703, 703, 703, 712, 712, 727, 734], "ζ = 1/4*": [46, 50, 69, 73, 85, 93, 95, 108, 109, 121, 142, 153, 171, 174, 219, 222, 226, 229, 277, 277, 281, 286, 310, 313, 316, 321, 359, 363, 366, 377, 453, 465, 468, 473, 517, 520, 556, 567, 582, 593, 596, 598, 601, 642, 653, 663, 666, 681, 702, 702, 712, 714, 721, 725], "ζ = 1/2": [59, 67, 71, 79, 90, 95, 105, 107, 128, 139, 139, 151, 213, 219, 224, 232, 233, 238, 259, 265, 271, 271, 277, 283, 294, 298, 370, 377, 381, 385, 458, 469, 493, 498, 517, 519, 536, 553, 588, 607, 611, 613, 614, 627, 644, 656, 666, 669, 702, 703, 714, 714, 715, 720]}, "(ζ, ζ, 0)": {"ζ = 0": [0, 0, 0, 55, 55, 85, 85, 101, 104, 116, 127, 157, 180, 181, 216, 216, 220, 220, 285, 288, 294, 302, 316, 316, 321, 347, 347, 347, 349, 368, 445, 445, 449, 461, 520, 520, 524, 569, 589, 589, 589, 590, 602, 656, 657, 657, 659, 703, 703, 703, 712, 712, 727, 734], "ζ = 1/3*": [70, 77, 88, 88, 107, 114, 116, 126, 128, 136, 146, 149, 206, 211, 214, 224, 228, 233, 243, 249, 250, 257, 311, 316, 322, 327, 329, 333, 387, 394, 469, 471, 504, 508, 516, 517, 525, 540, 600, 601, 608, 616, 624, 636, 640, 650, 667, 670, 701, 702, 709, 714, 715, 718], "ζ = 1/2": [59, 67, 71, 79, 90, 95, 105, 107, 128, 139, 139, 151, 213, 219, 224, 232, 233, 238, 259, 265, 271, 271, 277, 283, 294, 298, 370, 377, 381, 385, 458, 469, 493, 498, 517, 519, 536, 553, 588, 607, 611, 613, 614, 627, 644, 656, 666, 669, 702, 703, 714, 714, 715, 720]}, "(0, 0, ζ)": {"ζ = 0": [0, 0, 0, 55, 55, 85, 85, 101, 104, 104, 157, 171, 180, 181, 216, 216, 220, 220, 288, 289, 294, 302, 316, 316, 321, 321, 347, 347, 349, 349, 445, 445, 449, 449, 520, 520, 524, 524, 589, 589, 590, 590, 601, 602, 656, 657, 703, 703, 703, 703, 712, 712, 734, 734], "ζ = 1/4*": [18, 18, 35, 49, 49, 89, 89, 91, 102, 102, 160, 170, 180, 181, 216, 216, 219, 219, 287, 288, 296, 302, 317, 317, 320, 320, 347, 347, 349, 349, 445, 445, 448, 448, 521, 521, 524, 524, 589, 589, 590, 590, 601, 602, 656, 657, 703, 703, 703, 703, 712, 712, 734, 734], "ζ = 1/2": [34, 34, 34, 34, 66, 66, 97, 97, 97, 97, 166, 166, 180, 180, 218, 218, 218, 218, 287, 287, 299, 299, 318, 318, 318, 318, 348, 348, 348, 348, 447, 447, 447, 447, 522, 522, 522, 522, 589, 589, 589, 589, 601, 601, 656, 656, 703, 703, 703, 703, 712, 712, 734, 734]}}, "density_of_states": {"bin_width_cm-1": 40, "percent_of_modes": [0, 6, 10, 5, 3, 8, 5, 7, 5, 5, 0, 5, 6, 3, 5, 7, 7, 10, 2]}, "mean_frequency_cm-1": 386, "mean_frequency_by_element_cm-1": {"Ba": 102, "Ge": 278, "Te": 259, "O": 473}, "debye_temperature_of_the_mean_frequency_K": 741, "widest_gap_cm-1": 51, "branch_groups": [{"branches": 30, "range_cm-1": [0, 394], "kinetic_energy_percent": {"O": 46, "Ba": 20, "Ge": 17, "Te": 16}}, {"branches": 24, "range_cm-1": [445, 734], "kinetic_energy_percent": {"O": 92}}], "zero_point_energy_meV_per_atom": 71.9, "vibrational_free_energy_meV_per_atom": {"50 K": 72, "100 K": 70, "200 K": 61, "298 K": 44, "600 K": -40, "1000 K": -206}, "vibrational_entropy_J_per_K_mol_atoms": {"50 K": 1.6, "100 K": 5.2, "200 K": 12.6, "298 K": 19.0, "600 K": 33.6, "1000 K": 45.7}, "isochoric_heat_capacity_J_per_K_mol_atoms": {"50 K": 3.3, "100 K": 7.5, "200 K": 14.1, "298 K": 18.2, "600 K": 22.8, "1000 K": 24.1}, "isochoric_specific_heat_at_298_K_J_per_g_K": 0.379, "mean_on_site_force_constant_N_per_m": {"Ba": 100, "Ge": 425, "Te": 765, "O": 246}, "rms_displacement_along_one_axis_at_298_K_Å": {"Ba": 0.085, "Ge": 0.07, "Te": 0.066, "O": 0.088}, "rms_displacement_along_one_axis_at_0_K_Å": {"Ba": 0.037, "Ge": 0.035, "Te": 0.03, "O": 0.055}, "rms_displacement_by_axis_at_298_K_Å": {"Ba": {"c": 0.075, "perpendicular to c": 0.09}, "Ge": {"c": 0.082, "perpendicular to c": 0.063}, "Te": {"c": 0.076, "perpendicular to c": 0.06}, "O": {"c": 0.093, "perpendicular to c": 0.085}}}, "structure": {"cell": {"a": 5.109, "c": 11.669}, "sites": [["Ba", "2b", 0, 0, 0.25], ["Ge", "2c", "1/3", "2/3", 0], ["Te", "2e", "2/3", "1/3", 0], ["O", "12l", 0.0039, 0.3885, 0.093]], "relaxed_in": "r²SCAN", "starting_structure": "a calculated one from the Open Quantum Materials Database"}, "ground_state": {"method": "r²SCAN", "program": "dft", "energy_above_hull_meV_per_atom": 0, "magnetic_order": "none"}, "notes_on_the_results": {"notes": ["The optical frequencies at Γ are without the shift of the longitudinal modes, which takes none above the highest.", "The zone's boundary is listed only where a wave doubles the cell. The softest mode there has 32% of its kinetic energy on Te, 25% on Ba, 24% on O and 18% on Ge, and moves the atoms mostly perpendicular to c."]}, "run_times": {"this_property": ["r²SCAN single point (18 atoms, 72 k-points): 27 s on 4 vCPUs (AMD EPYC).", "r²SCAN single point, 46 runs: from 10 s (18 atoms, 72 k-points) to 49 s (36 atoms, 36 k-points) on 16 vCPUs, summing to 16 min.", "r²SCAN DFPT permittivity and Born charges with their ground state (18 atoms, 50 k-points, further k-points of its own for the field's response): 37 s on 4 vCPUs (Intel Xeon 6975P-C).", "phonopy, phonon spectrum and thermal properties from given force constants (18 atoms): 6 s on 4 vCPUs (Intel Xeon).", "phonopy, phonon density of states from given force constants (18 atoms): 3 s on 4 vCPUs (Intel Xeon).", "phonopy, phonon dispersion from given force constants (18 atoms): 2 s on 4 vCPUs (Intel Xeon).", "Together these used 4.5 vCPU-hours."]}}